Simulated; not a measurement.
{"film": "amorphous As₂Se₃", "gas": "HCl", "bond": "As–Se", "reaction": "As–Se + HCl → As–Cl + H–Se", "method": "Plane-wave PAW DFT in VASP 6.6.1, at Γ, in fixed periodic cells with one molecule and no spin. The learned potential PET-MAD, with D3(BJ), proposed paths from each bond's roomiest sides, chose the bonds that DFT repeats, and chose the optimiser's steps. r²SCAN+rVV10 converged every minimum and saddle on its own forces at 400 eV, and relaxed down both sides of each saddle. Vibrations, and the energies that an outcome or a doubt quotes, are also at those settings. The other energies are single points at those structures, at 600 eV and with harder PAW datasets for most non-metals, in r²SCAN+rVV10, r²SCAN, rev-vdW-DF2 and PBE0-D3(BJ), of which the last three may prefer other structures. The top and the products were also tried as a triplet and with opposed spins, in r²SCAN+rVV10.", "cells": "The film is modelled by 6 periodic cells, with no surface, which were chosen from 10 for a low energy and a wide gap. First a learned NEP potential quenched them from the melt at a median of about 0.5 K/ps under 0.3 GPa, and the learned PET-MAD-S 1.6 annealed those. r²SCAN, in an earlier build of our DFT code, then aged each by keeping whichever of over 100 local disturbances lowered it, and r²SCAN+rVV10 relaxed it to zero stress. This record uses 3 of them, with their atoms relaxed again in VASP.", "atoms_in_a_cell": {"As": 42, "Se": 63}, "check_against_measurements": "These reactions missed our check against the literature, which is thin, and covers only H₂O and H₂ at Si–O, Ge–O, Si–Si and Si–N. With zero-point energies, r²SCAN+rVV10's lowest energies of reaction were 0.5 to 1.6 eV under four measured enthalpies, in silica, a sodium silicate and amorphous silicon, with one sign right. That mean error of 1.1 eV, or 530% of their size, misses both our first mark of 35% and the looser 0.3 eV that replaced it. Looking afterwards, we found each measured value between our lowest and typical ones, so these quickly made cells' most strained bonds are probably weaker than those that such measurements see. Only two of three measured orders were right, as H₂ came out harder to free from silicon than from its nitride. Two barriers met their mark of 25% on average, which says little: H₂'s release from silicon was 36% too high, and SiO₂'s typical barrier for H₂O matched a value that a model only extrapolates from the growth of cracks.", "known_errors": "In 14 such reactions of small molecules, all four functionals put the top too low against CCSD(T), by 0.16 to 0.23 eV on average (12 to 18%). So their agreement doesn't bound the error, and a rate may be 10³ to 10⁴ times too high at 25 °C, though tunnelling would raise the true one. Their energies of reaction were 0.03 to 0.05 eV off (4 to 8%). At 26 bonds in films, none of them a sulphide or selenide, our second DFT code agreed in r²SCAN+rVV10 to about 0.01 eV (1 to 2%). So did a 2×2×2 mesh, but for In₂O₃ and silicon's Si–Si, where it was 0.05 to 0.08 eV higher (3 to 13%). The search can miss the molecule's lowest pose near a bond, which leaves a barrier too low. The rest is by the learned potential. In a cell twice as wide, tops moved by 0.05 eV on average (3%) and products by 0.08 eV (13%), mostly down. The choice of random bonds leaves a typical value unsure by about 0.2 eV (11% of a top, and 27% of an energy of reaction), and a lowest value depends on these cells' few most strained bonds. In eight cases of silicon's compounds with no metal, a search with twice the effort moved no lowest or median top or energy of reaction by over 0.07 eV (7% of their mean size).", "definitions": "The molecule H–Y splits across one of the film's bonds M–X, to give M–Y and X–H. Here M is As, X is Se, and Y is the molecule's Cl. Energies over the free gas include the strain of making room in a cell of fixed volume, which a surface would spare, and which can outweigh the bonds' own energies in a dense film or for a large molecule. The molecule reacts alone, inside the film. A second molecule, a surface, a charge or a radical can lower the barrier greatly. Other reactions, as where H goes to an atom that isn't bonded to M, weren't searched, and may be easier or end lower. These products too may lie lower once they have moved further apart. The top is the path's highest saddle, and the barrier counts from the lowest minimum found before it, which is usually the intact molecule near the bond or bound to M. Its way through the film to that minimum isn't included, and may be the slower step. The potential also proposed other forms of the molecule and of the products near the path's two ends, and the ways between those and the path weren't followed. The energy of reaction is that of the products' lowest form found. Where the film relaxed lower once the gas was taken away, energies count from that. Rates are for one bond, by harmonic transition-state theory, with no tunnelling or back reaction. Only the molecule, M, X and X's own H vibrate, none more softly than 60 cm⁻¹. A prefactor goes with the barrier as given, and so holds the zero-point term. The rate at 1 bar is the rate once there times the chance that a molecule is there, in equilibrium with an ideal gas, and free energies have each gas at 1 bar. The film needn't last at these temperatures.", "search": "The cells have 362 such bonds. The potential searched 24 at random, and 24 more whose tops or products were their cell's lowest in a quicker look at the rest. At the random ones it found a saddle at 12, products that didn't last at 7, other bonds reacting too or instead at 4 and no path at 1. Those counts aren't DFT's.", "summary_eV": {"the lowest top over the free gas": {"r²SCAN+rVV10": 0.29, "r²SCAN": 0.59, "rev-vdW-DF2": 0.12, "PBE0-D3(BJ)": 0.29, "note": "M and X stay bonded."}, "the barrier at the bond with the lowest top": {"r²SCAN+rVV10": 0.66, "r²SCAN": 0.67, "rev-vdW-DF2": 0.54, "PBE0-D3(BJ)": 0.72, "note": "M and X stay bonded."}, "the lowest energy of reaction": {"r²SCAN+rVV10": -0.27, "r²SCAN": 0.03, "rev-vdW-DF2": -0.32, "PBE0-D3(BJ)": -0.31}, "a typical top over the free gas": {"r²SCAN+rVV10": 1.01, "r²SCAN": 1.31, "rev-vdW-DF2": 0.78, "PBE0-D3(BJ)": 1.05, "note": "It's over 3 bonds. The potential found a path of this reaction's own at only 12 of 24 random bonds. A doubt at one of them: With the gas taken from the path's start, the film relaxes to a form 0.12 eV over its first, so energies over the bare film may be too high by as much, and the barrier off by as much. A doubt at one of them: The path's stretches weren't all joined by saddles' own descents, so it may have a further hump."}, "a typical barrier": {"r²SCAN+rVV10": 0.57, "r²SCAN": 0.58, "rev-vdW-DF2": 0.43, "PBE0-D3(BJ)": 0.7, "note": "It's over 3 bonds. The potential found a path of this reaction's own at only 12 of 24 random bonds. A doubt at one of them: With the gas taken from the path's start, the film relaxes to a form 0.12 eV over its first, so energies over the bare film may be too high by as much, and the barrier off by as much. A doubt at one of them: The path's stretches weren't all joined by saddles' own descents, so it may have a further hump."}, "a typical energy of reaction": {"r²SCAN+rVV10": 0.33, "r²SCAN": 0.62, "rev-vdW-DF2": 0.28, "PBE0-D3(BJ)": 0.21, "note": "It's over 3 bonds. The potential found a path of this reaction's own at only 12 of 24 random bonds. A doubt at one of them: With the gas taken from the path's start, the film relaxes to a form 0.12 eV over its first, so energies over the bare film may be too high by as much, and the barrier off by as much."}}, "methods_agree_on": {"the sign of the lowest energy of reaction": false, "the sign of a typical energy of reaction": true, "the order of the bonds' tops": true, "the order of their energies of reaction": true}, "bonds": [{"cell": 1, "atoms_M_and_X": [8, 48], "chosen_for": "being typical", "outcome": "The path has 2 saddles. The barrier counts from another minimum of the molecule's, which lies 0.17 eV under the path's start.", "over_the_free_gas_and_the_bare_film_eV": {"before the top": {"r²SCAN+rVV10": -0.44, "r²SCAN": -0.15, "rev-vdW-DF2": -0.45, "PBE0-D3(BJ)": -0.49}, "top": {"r²SCAN+rVV10": 0.87, "r²SCAN": 1.16, "rev-vdW-DF2": 0.64, "PBE0-D3(BJ)": 0.98}, "products": {"r²SCAN+rVV10": 0.3, "r²SCAN": 0.58, "rev-vdW-DF2": 0.22, "PBE0-D3(BJ)": 0.15}}, "barrier_eV": {"r²SCAN+rVV10": 1.3, "r²SCAN": 1.32, "rev-vdW-DF2": 1.09, "PBE0-D3(BJ)": 1.48}, "r²SCAN+rVV10": {"zero-point_energies_to_add_eV": {"before the top": 0.03, "top": 0.02, "products": 0.05}, "top's_imaginary_wavenumber_with_the_rest_of_the_film_held_per_cm": 16, "each_step's_start,_saddle_and_end_over_the_path's_start,_at_the_search's_settings,_eV": [[0.0, 0.56, 0.51], [0.51, 1.14, 0.57]], "bare_film": {"M's_neighbours_Å": "Se 2.40, Se 2.42, Se 2.44", "X's_neighbours_Å": "Se 2.36, As 2.40", "angles_at_X_from_M_degrees": [97], "distances_Å": {"M–X": 2.4}, "Bader_charges": {"M": 0.5, "X": -0.19}, "gap_at_Γ_eV": {"r²SCAN+rVV10": 1.53, "PBE0-D3(BJ)": 2.72}}, "before the top": {"distances_Å": {"M–X": 2.4, "M–Y": 5.43, "Y–H": 1.34, "X–H": 4.39}, "Bader_charges": {"M": 0.5, "X": -0.17, "Y": -0.44, "H": 0.33}, "Y's_neighbours_Å": "H 1.34", "gap_at_Γ_eV": {"r²SCAN+rVV10": 1.48, "PBE0-D3(BJ)": 2.67}}, "top": {"distances_Å": {"M–X": 3.26, "M–Y": 3.13, "Y–H": 3.56, "X–H": 1.48}, "Bader_charges": {"M": 0.51, "X": 0.05, "Y": -0.61, "H": -0.02}, "other_bonds_changed": {"made": {"As(M)–As": 1}}, "gap_at_Γ_eV": {"r²SCAN+rVV10": 0.71, "PBE0-D3(BJ)": 1.75}}, "products": {"distances_Å": {"M–X": 3.12, "M–Y": 2.25, "Y–H": 3.21, "X–H": 1.48}, "Bader_charges": {"M": 0.76, "X": 0.02, "Y": -0.49, "H": -0.02}, "Y's_neighbours_Å": "As 2.25", "gap_at_Γ_eV": {"r²SCAN+rVV10": 1.5, "PBE0-D3(BJ)": 2.68}}, "atoms_about_M_at_the_top_Å": "As(M) 0.00 0.00 0.00; Se -0.41 -1.07 -2.09; Se 1.50 -1.61 0.95; As 1.68 2.11 -0.89; Cl(Y) -2.75 -1.49 -0.12; Se(X) -0.98 0.19 3.10; Se -2.73 1.18 1.87; H(H) -1.70 -1.10 3.26; As -2.32 -4.32 -0.20; Se -4.05 -2.19 2.91", "rates": {"25 °C": {"log10_prefactor_per_s": 12.8, "log10_rate_once_there_per_s": -9.2, "log10_rate_at_1_bar_per_s": -9.5, "its_range_over_the_methods": [-14.1, -5.8], "free_energy_of_reaction_eV": 0.76}, "400 °C": {"log10_prefactor_per_s": 12.9, "log10_rate_once_there_per_s": 3.2, "log10_rate_at_1_bar_per_s": -0.7, "its_range_over_the_methods": [-2.9, 1.0], "free_energy_of_reaction_eV": 1.3}, "900 °C": {"log10_prefactor_per_s": 12.9, "log10_rate_once_there_per_s": 7.3, "log10_rate_at_1_bar_per_s": 2.3, "its_range_over_the_methods": [1.1, 3.3], "free_energy_of_reaction_eV": 1.98}}}, "doubts": ["Some of these results are doubtful; see the notes after them."], "notes_on_the_results": {"doubts": ["With the gas taken from the path's start, the film relaxes to a form 0.12 eV over its first, so energies over the bare film may be too high by as much, and the barrier off by as much."]}}, {"cell": 1, "atoms_M_and_X": [24, 61], "chosen_for": "being typical", "outcome": "The path has one saddle. The barrier counts from another minimum of the molecule's, which lies 0.17 eV under the path's start.", "over_the_free_gas_and_the_bare_film_eV": {"before the top": {"r²SCAN+rVV10": 0.8, "r²SCAN": 1.08, "rev-vdW-DF2": 0.75, "PBE0-D3(BJ)": 0.66}, "top": {"r²SCAN+rVV10": 1.19, "r²SCAN": 1.5, "rev-vdW-DF2": 0.96, "PBE0-D3(BJ)": 1.22}, "products": {"r²SCAN+rVV10": 0.29, "r²SCAN": 0.59, "rev-vdW-DF2": 0.28, "PBE0-D3(BJ)": 0.18}}, "barrier_eV": {"r²SCAN+rVV10": 0.4, "r²SCAN": 0.42, "rev-vdW-DF2": 0.2, "PBE0-D3(BJ)": 0.55}, "r²SCAN+rVV10": {"zero-point_energies_to_add_eV": {"before the top": 0.04, "top": 0.04, "products": 0.05}, "top's_imaginary_wavenumber_with_the_rest_of_the_film_held_per_cm": 48, "bare_film": {"M's_neighbours_Å": "Se 2.40, Se 2.42, Se 2.44", "X's_neighbours_Å": "As 2.42, As 2.43", "angles_at_X_from_M_degrees": [100], "distances_Å": {"M–X": 2.42}, "Bader_charges": {"M": 0.51, "X": -0.33}, "gap_at_Γ_eV": {"r²SCAN+rVV10": 1.53, "PBE0-D3(BJ)": 2.72}}, "before the top": {"distances_Å": {"M–X": 2.49, "M–Y": 3.33, "Y–H": 1.35, "X–H": 2.02}, "Bader_charges": {"M": 0.53, "X": -0.35, "Y": -0.43, "H": 0.32}, "Y's_neighbours_Å": "H 1.35", "gap_at_Γ_eV": {"r²SCAN+rVV10": 1.51, "PBE0-D3(BJ)": 2.66}}, "top": {"distances_Å": {"M–X": 2.92, "M–Y": 2.52, "Y–H": 2.87, "X–H": 1.5}, "Bader_charges": {"M": 0.68, "X": -0.05, "Y": -0.57, "H": 0.01}, "gap_at_Γ_eV": {"r²SCAN+rVV10": 1.09, "PBE0-D3(BJ)": 2.21}}, "products": {"distances_Å": {"M–X": 4.33, "M–Y": 2.24, "Y–H": 3.9, "X–H": 1.49}, "Bader_charges": {"M": 0.74, "X": -0.08, "Y": -0.51, "H": 0.0}, "Y's_neighbours_Å": "As 2.24", "gap_at_Γ_eV": {"r²SCAN+rVV10": 1.46, "PBE0-D3(BJ)": 2.65}}, "atoms_about_M_at_the_top_Å": "As(M) 0.00 0.00 0.00; Se -1.37 1.68 -1.02; Se -2.10 -1.08 0.67; Cl(Y) 1.57 1.91 0.47; Se(X) -0.08 0.65 2.85; H(H) 1.03 1.55 3.27; As -1.64 2.56 2.50; As -1.35 0.89 5.53; Se 2.60 3.29 4.33", "rates": {"25 °C": {"log10_prefactor_per_s": 12.7, "log10_rate_once_there_per_s": 6.0, "log10_rate_at_1_bar_per_s": -15.5, "its_range_over_the_methods": [-20.7, -11.5], "free_energy_of_reaction_eV": 0.76}, "400 °C": {"log10_prefactor_per_s": 12.7, "log10_rate_once_there_per_s": 9.8, "log10_rate_at_1_bar_per_s": -4.0, "its_range_over_the_methods": [-6.3, -2.3], "free_energy_of_reaction_eV": 1.31}, "900 °C": {"log10_prefactor_per_s": 12.8, "log10_rate_once_there_per_s": 11.1, "log10_rate_at_1_bar_per_s": 0.0, "its_range_over_the_methods": [-1.3, 1.1], "free_energy_of_reaction_eV": 2.01}}}, "doubts": ["Some of these results are doubtful; see the notes after them."], "notes_on_the_results": {"doubts": ["The path's stretches weren't all joined by saddles' own descents, so it may have a further hump."]}}, {"cell": 2, "atoms_M_and_X": [19, 105], "chosen_for": "being typical", "no_result": "r²SCAN+rVV10 gave no result here. The search hadn't ended after 155 DFT calculations."}, {"cell": 2, "atoms_M_and_X": [22, 50], "chosen_for": "a low top and low products", "outcome": "The path has 2 saddles. The barrier counts from another minimum of the molecule's, which lies 0.11 eV under the path's start. That minimum was found close by in another search, which may not be among these runs.", "over_the_free_gas_and_the_bare_film_eV": {"before the top": {"r²SCAN+rVV10": -0.18, "r²SCAN": 0.11, "rev-vdW-DF2": -0.22, "PBE0-D3(BJ)": -0.21}, "top": {"r²SCAN+rVV10": 0.44, "r²SCAN": 0.74, "rev-vdW-DF2": 0.24, "PBE0-D3(BJ)": 0.46}, "products": {"r²SCAN+rVV10": -0.27, "r²SCAN": 0.03, "rev-vdW-DF2": -0.32, "PBE0-D3(BJ)": -0.31}}, "barrier_eV": {"r²SCAN+rVV10": 0.61, "r²SCAN": 0.63, "rev-vdW-DF2": 0.46, "PBE0-D3(BJ)": 0.67}, "r²SCAN+rVV10": {"zero-point_energies_to_add_eV": {"before the top": 0.03, "top": -0.01, "products": 0.04}, "top's_imaginary_wavenumber_with_the_rest_of_the_film_held_per_cm": 301, "each_step's_start,_saddle_and_end_over_the_path's_start,_at_the_search's_settings,_eV": [[0.0, 0.51, 0.31], [0.34, 0.41, -0.18]], "bare_film": {"M's_neighbours_Å": "Se 2.42, Se 2.43, Se 2.46", "X's_neighbours_Å": "As 2.43, As 2.45", "angles_at_X_from_M_degrees": [88], "distances_Å": {"M–X": 2.43}, "Bader_charges": {"M": 0.54, "X": -0.36}, "gap_at_Γ_eV": {"r²SCAN+rVV10": 1.42, "PBE0-D3(BJ)": 2.62}}, "before the top": {"distances_Å": {"M–X": 2.43, "M–Y": 3.44, "Y–H": 1.35, "X–H": 6.38}, "Bader_charges": {"M": 0.57, "X": -0.37, "Y": -0.45, "H": 0.34}, "Y's_neighbours_Å": "H 1.35", "gap_at_Γ_eV": {"r²SCAN+rVV10": 1.36, "PBE0-D3(BJ)": 2.56}}, "top": {"distances_Å": {"M–X": 2.57, "M–Y": 3.2, "Y–H": 2.03, "X–H": 1.54}, "Bader_charges": {"M": 0.63, "X": -0.16, "Y": -0.63, "H": 0.12}, "gap_at_Γ_eV": {"r²SCAN+rVV10": 1.32, "PBE0-D3(BJ)": 2.48}}, "products": {"distances_Å": {"M–X": 4.31, "M–Y": 2.32, "Y–H": 2.34, "X–H": 1.48}, "Bader_charges": {"M": 0.77, "X": -0.13, "Y": -0.52, "H": 0.0}, "Y's_neighbours_Å": "As 2.32", "gap_at_Γ_eV": {"r²SCAN+rVV10": 1.4, "PBE0-D3(BJ)": 2.6}}, "atoms_about_M_at_the_top_Å": "As(M) 0.00 0.00 0.00; Se -0.59 2.37 -0.05; Se -1.63 -1.44 -1.26; Se(X) 1.15 0.31 -2.28; H(H) 2.41 0.11 -1.42; Cl(Y) 2.95 -1.23 0.01; As 0.46 2.77 -2.17; Se 3.54 2.74 -0.86; As 4.63 -2.91 -1.76", "rates": {"25 °C": {"log10_prefactor_per_s": 13.5, "log10_rate_once_there_per_s": 3.1, "log10_rate_at_1_bar_per_s": -1.4, "its_range_over_the_methods": [-6.6, 2.0], "free_energy_of_reaction_eV": 0.18}, "400 °C": {"log10_prefactor_per_s": 13.3, "log10_rate_once_there_per_s": 8.7, "log10_rate_at_1_bar_per_s": 2.7, "its_range_over_the_methods": [0.4, 4.2], "free_energy_of_reaction_eV": 0.7}, "900 °C": {"log10_prefactor_per_s": 13.3, "log10_rate_once_there_per_s": 10.6, "log10_rate_at_1_bar_per_s": 4.3, "its_range_over_the_methods": [3.0, 5.2], "free_energy_of_reaction_eV": 1.36}}}, "doubts": ["Some of these results are doubtful; see the notes after them."], "notes_on_the_results": {"doubts": ["The path's stretches weren't all joined by saddles' own descents, so it may have a further hump."]}}, {"cell": 2, "atoms_M_and_X": [41, 99], "chosen_for": "being typical", "outcome": "The path has 2 saddles. With the final settings and zero-point energies next to no barrier is left, so it has no rate.", "over_the_free_gas_and_the_bare_film_eV": {"before the top": {"r²SCAN+rVV10": 0.96, "r²SCAN": 1.26, "rev-vdW-DF2": 0.77, "PBE0-D3(BJ)": 0.89}, "top": {"r²SCAN+rVV10": 0.97, "r²SCAN": 1.27, "rev-vdW-DF2": 0.76, "PBE0-D3(BJ)": 0.96}, "products": {"r²SCAN+rVV10": 0.4, "r²SCAN": 0.7, "rev-vdW-DF2": 0.36, "PBE0-D3(BJ)": 0.3}}, "barrier_eV": {"r²SCAN+rVV10": 0.02, "r²SCAN": 0.02, "rev-vdW-DF2": -0.02, "PBE0-D3(BJ)": 0.07}, "r²SCAN+rVV10": {"zero-point_energies_to_add_eV": {"before the top": 0.03, "top": -0.03, "products": 0.04}, "top's_imaginary_wavenumber_with_the_rest_of_the_film_held_per_cm": 240, "each_step's_start,_saddle_and_end_over_the_path's_start,_at_the_search's_settings,_eV": [[0.0, 0.02, -0.25], [-0.25, 0.0, -0.5]], "bare_film": {"M's_neighbours_Å": "Se 2.40, Se 2.41, Se 2.41", "X's_neighbours_Å": "As 2.38, As 2.41", "angles_at_X_from_M_degrees": [93], "distances_Å": {"M–X": 2.41}, "Bader_charges": {"M": 0.48, "X": -0.32}, "gap_at_Γ_eV": {"r²SCAN+rVV10": 1.42, "PBE0-D3(BJ)": 2.62}}, "before the top": {"distances_Å": {"M–X": 2.45, "M–Y": 2.94, "Y–H": 1.4, "X–H": 2.0}, "Bader_charges": {"M": 0.52, "X": -0.33, "Y": -0.45, "H": 0.32}, "Y's_neighbours_Å": "H 1.40", "gap_at_Γ_eV": {"r²SCAN+rVV10": 1.39, "PBE0-D3(BJ)": 2.59}}, "top": {"distances_Å": {"M–X": 2.48, "M–Y": 2.91, "Y–H": 1.64, "X–H": 1.68}, "Bader_charges": {"M": 0.54, "X": -0.23, "Y": -0.54, "H": 0.24}, "gap_at_Γ_eV": {"r²SCAN+rVV10": 1.38, "PBE0-D3(BJ)": 2.58}}, "products": {"distances_Å": {"M–X": 3.97, "M–Y": 2.29, "Y–H": 4.49, "X–H": 1.48}, "Bader_charges": {"M": 0.68, "X": -0.06, "Y": -0.52, "H": -0.06}, "Y's_neighbours_Å": "As 2.29", "gap_at_Γ_eV": {"r²SCAN+rVV10": 1.4, "PBE0-D3(BJ)": 2.62}}, "atoms_about_M_at_the_top_Å": "As(M) 0.00 0.00 0.00; Se -0.89 1.18 -1.86; Se 1.66 1.35 1.19; Se(X) 1.91 -1.18 -1.05; H(H) 1.62 -1.86 0.46; Cl(Y) 0.71 -2.20 1.77; As 2.23 -0.09 3.15; As 1.24 -3.41 -1.90; Se 3.80 -1.74 2.40; As 0.18 -5.07 1.40; Se 0.99 -4.47 3.62", "rates": {"25 °C": {"free_energy_of_reaction_eV": 0.85}, "400 °C": {"free_energy_of_reaction_eV": 1.36}, "900 °C": {"free_energy_of_reaction_eV": 2.01}}}}, {"cell": 3, "atoms_M_and_X": [35, 64], "chosen_for": "a low top", "outcome": "The path has one saddle. The barrier counts from another minimum of the molecule's, which lies 0.13 eV under the path's start. M and X stay bonded in the products.", "over_the_free_gas_and_the_bare_film_eV": {"before the top": {"r²SCAN+rVV10": -0.37, "r²SCAN": -0.08, "rev-vdW-DF2": -0.42, "PBE0-D3(BJ)": -0.43}, "top": {"r²SCAN+rVV10": 0.29, "r²SCAN": 0.59, "rev-vdW-DF2": 0.12, "PBE0-D3(BJ)": 0.29}, "products": {"r²SCAN+rVV10": 0.07, "r²SCAN": 0.37, "rev-vdW-DF2": -0.07, "PBE0-D3(BJ)": 0.09}}, "barrier_eV": {"r²SCAN+rVV10": 0.66, "r²SCAN": 0.67, "rev-vdW-DF2": 0.54, "PBE0-D3(BJ)": 0.72}, "r²SCAN+rVV10": {"zero-point_energies_to_add_eV": {"before the top": 0.03, "top": 0.01, "products": 0.03}, "top's_imaginary_wavenumber_with_the_rest_of_the_film_held_per_cm": 134, "bare_film": {"M's_neighbours_Å": "Se 2.42, Se 2.42, Se 2.47", "X's_neighbours_Å": "As 2.42, As 2.43", "angles_at_X_from_M_degrees": [105], "distances_Å": {"M–X": 2.42}, "Bader_charges": {"M": 0.52, "X": -0.31}, "gap_at_Γ_eV": {"r²SCAN+rVV10": 1.24, "PBE0-D3(BJ)": 2.4}}, "before the top": {"distances_Å": {"M–X": 2.43, "M–Y": 3.23, "Y–H": 1.36, "X–H": 4.8}, "Bader_charges": {"M": 0.57, "X": -0.31, "Y": -0.44, "H": 0.33}, "Y's_neighbours_Å": "H 1.36", "gap_at_Γ_eV": {"r²SCAN+rVV10": 1.24, "PBE0-D3(BJ)": 2.38}}, "top": {"distances_Å": {"M–X": 2.63, "M–Y": 3.05, "Y–H": 2.1, "X–H": 1.53}, "Bader_charges": {"M": 0.61, "X": -0.09, "Y": -0.62, "H": 0.1}, "gap_at_Γ_eV": {"r²SCAN+rVV10": 1.23, "PBE0-D3(BJ)": 2.38}}, "products": {"distances_Å": {"M–X": 2.63, "M–Y": 2.52, "Y–H": 3.23, "X–H": 1.49}, "Bader_charges": {"M": 0.72, "X": 0.0, "Y": -0.6, "H": 0.01}, "Y's_neighbours_Å": "As 2.52", "gap_at_Γ_eV": {"r²SCAN+rVV10": 1.26, "PBE0-D3(BJ)": 2.4}}, "atoms_about_M_at_the_top_Å": "As(M) 0.00 0.00 0.00; Se -1.36 1.05 -1.65; Se -0.28 1.95 1.43; Se(X) -1.91 -1.40 1.13; H(H) -1.99 -1.68 -0.37; Cl(Y) -0.92 -1.95 -2.16; As -1.32 -3.85 1.33; Se -4.49 -1.44 -1.74; As -3.34 -3.53 -2.30", "rates": {"25 °C": {"log10_prefactor_per_s": 12.9, "log10_rate_once_there_per_s": 1.7, "log10_rate_at_1_bar_per_s": 0.5, "its_range_over_the_methods": [-4.6, 3.2], "free_energy_of_reaction_eV": 0.5}, "400 °C": {"log10_prefactor_per_s": 12.9, "log10_rate_once_there_per_s": 7.9, "log10_rate_at_1_bar_per_s": 3.4, "its_range_over_the_methods": [1.1, 4.6], "free_energy_of_reaction_eV": 1.01}, "900 °C": {"log10_prefactor_per_s": 12.8, "log10_rate_once_there_per_s": 10.0, "log10_rate_at_1_bar_per_s": 4.5, "its_range_over_the_methods": [3.2, 5.2], "free_energy_of_reaction_eV": 1.66}}}}], "run_times": ["r²SCAN+rVV10 relaxation of the film alone, in VASP, 3 runs (105 atoms): 635 to 1,523 s each on 16 vCPUs (AMD EPYC, Intel Xeon).", "a search for the reaction's paths with the learned potential PET-MAD and D3(BJ), 3 runs (107 atoms): 3,135 to 6,195 s each on 8 vCPUs (AMD EPYC, Intel Xeon).", "r²SCAN+rVV10 search for the saddle and its two sides, in VASP, with the learned potential PET-MAD choosing the steps, 6 runs (107 atoms): 3,945 to 29,045 s each on 16 vCPUs (AMD EPYC, Intel Xeon).", "r²SCAN+rVV10 relaxation of the products, in VASP, with the learned potential PET-MAD choosing the steps, 6 runs (107 atoms): 549 to 2,051 s each on 16 vCPUs (AMD EPYC).", "single points in r²SCAN+rVV10, then rev-vdW-DF2, then r²SCAN, then PBE0-D3(BJ), in VASP, 19 runs (2 to 107 atoms): 176 to 11,722 s each on 16 vCPUs (AMD EPYC, Intel Xeon).", "r²SCAN+rVV10 vibrations of the reacting atoms, by finite differences, in VASP, 20 runs (105 to 107 atoms): 1,119 to 5,469 s each on 16 vCPUs (AMD EPYC, Intel Xeon).", "r²SCAN+rVV10 single points with no spin, opposed spins and as a triplet, in VASP, 10 runs (107 atoms): 933 to 2,375 s each on 16 vCPUs (AMD EPYC, Intel Xeon).", "r²SCAN+rVV10 relaxation of the film once the gas is taken out, in VASP, with the learned potential PET-MAD choosing the steps, 5 runs (105 atoms): 834 to 4,053 s each on 16 vCPUs (AMD EPYC).", "r²SCAN+rVV10 relaxation and vibrations of the free gas, in VASP (2 atoms): 303 s on 16 vCPUs (Intel Xeon)."]}